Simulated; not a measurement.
{"material": "amorphous Ge₃₅Sb₂₁S₃₁Te₁₃", "family": "selector and phase-change alloys", "design": {"base": "Ge", "second": "Sb", "second_percent": 21, "third": "Te", "third_percent": 13, "fourth": "S", "fourth_percent": 31}, "nominal_atomic_percent": {"Ge": 35.0, "S": 31.0, "Sb": 21.0, "Te": 13.0}, "method": "One cell of this glass, which learned potentials quenched from the melt and DFT then relaxed. One cell's values scatter about the glass's. The melts were cooled under a load, which was chosen to bring six trial glasses near their measured densities. So fast a quench leaves more disorder than a real glass has, and the composition may really crystallise or unmix. VASP then calculated the cells in r²SCAN+rVV10 at one k-point, without spin. A learned potential proposes how the ions follow a strain or a field, and directions in which it slides are pinned. That can leave one cell's modulus a fifth too high. The moduli are Voigt's averages, an upper bound. Neighbours are counted within 0.4 Å of the sum of their covalent radii but not across four-membered rings, and their means are over the atoms. The mean bond length averages each kind of bond's median. The formation energy is from the elements' crystals and molecules, with no correction. The electrons' responses are plain r²SCAN's. The spectrum is of independent electrons on a finer mesh, with the empty bands raised by HSE06's shift. Tauc's line is fitted where α is 100,000 to 400,000 per cm. The index is at 1550 nm, from that spectrum alone. The index leaves out the defects' absorption, below the Tauc gap or under 0.25 eV in r²SCAN. A nearly gapless cell's index can be a fifth from the others'.", "check_against_measurements": {"summary": "Against measurements on chalcogenide films and glasses, this method's mean error, and its root-mean-square error in a change, were: density 3% low and 4% (32 cases, and 1 with no value); Young's modulus 14% low and 20% (32 cases); index 7% high and 11% (18 cases); dielectric constant κ 4% high and 24% (8 cases, and 2 with no value); Tauc gap 22% low and 29% (27 cases). Over amorphous materials of all sorts, they were 1% high and 2% for 50 bond lengths, and 1% high and 13% for 53 coordination numbers. Between like materials the Tauc gap did no better than predicting no change. There were too few cases to judge dielectric constant κ. No formation energy or thermal conductivity was compared.", "properties": {"density": {"bar": "met", "least_change_taken_as_resolved": "10%"}, "Young's modulus": {"bar": "missed, with an error in a change of 20%, against a bar of 13% and 44% for predicting no change", "least_change_taken_as_resolved": "22%"}, "refractive index": {"bar": "missed, with an error in a change of 11%, against a bar of 3.5% and 22% for predicting no change", "least_change_taken_as_resolved": "13%"}, "mean bond length": {"bar": "missed, with an error in a change of 2.7% among films, against a bar of 2% and 22% for predicting no change", "least_change_taken_as_resolved": "4%"}, "mean coordination number": {"bar": "missed, with an error in a change of 13% (15% among films), against a bar of 10% and 69% for predicting no change", "least_change_taken_as_resolved": "17%"}}, "failed": {"Tauc gap, between like materials": "an error in a change of 29%, against a bar of 9% and 24% for predicting no change"}}, "atoms_in_the_cell": {"Ge": 36, "S": 32, "Sb": 22, "Te": 13}, "density_g_per_cm3": 4.778, "youngs_modulus_gpa": 32.589, "mean_coordination": 2.951, "mean_bond_length_angstrom": 2.541, "formation_energy_ev_per_atom": -0.068, "refractive_index": 4.231, "tauc_gap_ev": 0.522, "bulk_modulus_gpa": 25.395, "shear_modulus_gpa": 12.669, "hse06_gap_between_levels_at_gamma_ev": 0.32, "failures": ["It gave no response to a field. Its gap in r²SCAN is under 0.25 eV, which is too narrow for a finite field."], "structure_from_the_learned_potential": {"cubic_cell_side_angstrom": 14.002, "positions_angstrom": {"Ge": [[6.098, 3.239, 5.315], [1.713, 3.018, 7.643], [6.535, 8.898, 12.482], [4.966, 4.145, 1.353], [12.616, 2.691, 5.01], [5.564, 6.935, 9.837], [7.019, 0.979, 11.722], [4.29, 11.141, 0.655], [9.181, 0.427, 8.836], [11.412, 1.118, 3.542], [3.208, 3.443, 12.222], [3.09, 0.372, 0.032], [0.375, 13.708, 5.78], [2.019, 9.392, 11.655], [2.716, 0.877, 2.55], [12.013, 6.484, 8.252], [13.446, 6.693, 10.337], [2.594, 13.269, 6.722], [5.647, 12.685, 9.25], [9.44, 8.807, 0.736], [12.82, 6.611, 4.765], [8.02, 4.818, 1.202], [3.667, 5.567, 7.591], [13.335, 4.496, 3.488], [3.45, 6.117, 0.498], [0.013, 12.825, 3.438], [8.318, 0.786, 1.956], [13.671, 9.691, 12.496], [3.445, 9.723, 4.639], [11.684, 2.127, 1.266], [8.885, 6.387, 11.629], [1.816, 4.583, 3.272], [3.431, 4.744, 5.151], [5.565, 0.216, 13.706], [0.192, 8.649, 4.183], [4.713, 2.131, 8.905]], "S": [[5.695, 9.325, 10.228], [4.969, 0.529, 10.653], [6.057, 11.996, 13.419], [13.657, 5.894, 6.784], [10.879, 1.008, 10.39], [6.646, 6.523, 12.118], [7.452, 2.835, 10.407], [2.024, 8.183, 5.432], [1.941, 1.615, 12.542], [12.719, 7.651, 12.256], [1.815, 6.457, 2.055], [0.714, 1.956, 5.575], [4.737, 7.66, 7.054], [7.721, 6.968, 8.746], [12.747, 4.111, 1.333], [2.421, 11.263, 7.806], [3.383, 3.721, 10.018], [12.587, 0.956, 13.538], [5.444, 5.316, 4.172], [6.101, 0.756, 1.856], [5.911, 4.495, 7.439], [2.674, 3.163, 1.723], [3.927, 2.516, 5.267], [13.205, 10.395, 0.578], [4.608, 8.473, 3.173], [5.179, 3.264, 13.199], [2.477, 12.251, 13.385], [13.453, 10.527, 5.268], [0.421, 0.73, 2.266], [2.613, 0.862, 8.402], [7.444, 7.989, 1.592], [2.195, 5.34, 12.778]], "Sb": [[2.799, 11.808, 10.785], [10.26, 7.333, 5.061], [3.893, 8.652, 13.439], [1.142, 9.342, 1.7], [2.418, 11.623, 2.951], [9.745, 3.824, 10.811], [8.49, 12.689, 5.304], [4.767, 13.232, 5.149], [13.994, 10.31, 7.65], [13.036, 13.024, 8.011], [5.128, 10.684, 6.471], [7.972, 9.432, 8.986], [6.432, 9.993, 2.579], [11.246, 12.428, 3.59], [0.398, 13.454, 10.58], [6.711, 6.559, 6.192], [8.97, 1.825, 4.314], [13.57, 2.409, 9.167], [7.627, 9.929, 5.216], [10.648, 13.823, 12.563], [11.345, 2.349, 7.356], [9.94, 4.731, 8.029]], "Te": [[9.598, 8.947, 11.21], [9.353, 12.418, 1.445], [10.136, 12.216, 7.491], [1.773, 7.709, 9.697], [10.065, 6.215, 0.038], [10.986, 8.775, 7.503], [6.571, 0.288, 7.082], [12.302, 11.524, 11.156], [13.229, 4.255, 11.235], [9.202, 2.47, 0.073], [9.287, 4.546, 3.554], [11.007, 9.018, 2.956], [8.035, 12.652, 10.637]]}}, "structure_relaxed_by_dft": {"cubic_cell_side_angstrom": 14.049, "positions_angstrom": {"Ge": [[6.223, 3.256, 5.367], [1.779, 3.024, 7.588], [6.496, 8.921, 12.492], [4.911, 4.172, 1.376], [12.687, 2.567, 5.021], [5.522, 6.977, 9.887], [7.013, 1.187, 11.792], [4.214, 11.155, 0.57], [9.229, 0.523, 8.848], [11.439, 0.975, 3.54], [3.149, 3.553, 12.265], [3.105, 0.455, 14.047], [0.514, 13.679, 5.729], [1.945, 9.408, 11.661], [2.712, 0.983, 2.549], [11.997, 6.518, 8.364], [13.453, 6.7, 10.429], [2.717, 13.318, 6.769], [5.663, 12.886, 9.277], [9.48, 8.766, 0.713], [12.849, 6.621, 4.854], [8.078, 4.705, 1.275], [3.558, 5.564, 7.516], [13.372, 4.471, 3.571], [3.409, 6.174, 0.555], [0.083, 12.842, 3.374], [8.302, 0.732, 1.886], [13.681, 9.68, 12.549], [3.55, 9.729, 4.664], [11.855, 2.071, 1.303], [8.88, 6.412, 11.712], [1.8, 4.601, 3.304], [3.474, 4.688, 5.116], [5.583, 0.246, 13.741], [0.167, 8.696, 4.252], [4.725, 2.264, 8.948]], "S": [[5.722, 9.375, 10.234], [4.978, 0.68, 10.714], [6.059, 12.09, 13.516], [13.68, 5.985, 6.912], [10.946, 1.055, 10.444], [6.645, 6.528, 12.175], [7.421, 3.001, 10.399], [2.032, 8.278, 5.487], [1.957, 1.655, 12.512], [12.784, 7.601, 12.405], [1.785, 6.527, 2.146], [0.79, 1.925, 5.565], [4.685, 7.699, 7.155], [7.724, 6.918, 8.825], [12.806, 4.138, 1.406], [2.503, 11.289, 7.823], [3.343, 3.874, 10.084], [12.709, 0.922, 13.55], [5.495, 5.327, 4.173], [6.088, 0.823, 1.85], [5.813, 4.512, 7.486], [2.615, 3.214, 1.683], [4.065, 2.482, 5.139], [13.266, 10.511, 0.563], [4.68, 8.421, 3.218], [5.13, 3.375, 13.24], [2.434, 12.35, 13.445], [13.436, 10.571, 5.338], [0.421, 0.805, 2.314], [2.671, 0.898, 8.411], [7.401, 8.026, 1.418], [2.086, 5.398, 12.922]], "Sb": [[2.772, 11.856, 10.864], [10.259, 7.29, 5.166], [3.827, 8.659, 13.452], [1.085, 9.356, 1.729], [2.54, 11.577, 2.939], [9.745, 3.877, 10.815], [8.858, 12.56, 5.074], [4.933, 13.269, 5.225], [0.062, 10.449, 7.714], [13.149, 13.175, 7.997], [5.349, 10.705, 6.431], [8.041, 9.356, 9.013], [6.448, 9.996, 2.543], [11.22, 12.222, 3.308], [0.323, 13.434, 10.688], [6.613, 6.575, 6.236], [8.974, 1.694, 4.297], [13.737, 2.437, 9.22], [7.805, 9.868, 5.091], [10.737, 13.894, 12.597], [11.501, 2.375, 7.433], [9.986, 4.711, 8.012]], "Te": [[9.571, 9.005, 11.387], [9.124, 12.334, 1.271], [10.136, 12.268, 7.55], [1.726, 7.702, 9.696], [10.098, 6.147, 0.068], [10.953, 8.824, 7.606], [6.608, 0.395, 7.189], [12.278, 11.475, 11.156], [13.22, 4.248, 11.281], [9.304, 2.401, 0.047], [9.405, 4.495, 3.623], [10.944, 8.958, 3.022], [8.047, 12.894, 10.716]]}}, "run_times": ["melt and quench on a learned NEP in LAMMPS, and an anneal on PET-MAD-S 1.6, 6 runs (97 to 103 atoms): 897 to 1,245 s each on 4 vCPUs (AMD EPYC, Intel Xeon).", "r²SCAN+rVV10 relaxation in VASP, 6 runs (97 to 103 atoms): 397 to 1,556 s each on 16 vCPUs (AMD EPYC, Intel Xeon).", "r²SCAN response to a field in VASP, 3 runs (97 to 103 atoms): 1,747 to 2,396 s each on 16 vCPUs (Intel Xeon).", "r²SCAN+rVV10 force constants in VASP, 3 runs (97 to 103 atoms): 450 to 649 s each on 16 vCPUs (AMD EPYC, Intel Xeon).", "r²SCAN+rVV10 elastic constants in VASP, 6 runs (97 to 103 atoms): 661 to 1,104 s each on 16 vCPUs (AMD EPYC, Intel Xeon).", "HSE06 levels in VASP, 4 runs (97 to 103 atoms): 150 to 192 s each on 16 vCPUs (AMD EPYC, Intel Xeon).", "r²SCAN optical spectrum in VASP, 4 runs (97 to 103 atoms): 415 to 681 s each on 16 vCPUs (AMD EPYC, Intel Xeon).", "r²SCAN response to a field in VASP, with no result: 77 s on 16 vCPUs (AMD EPYC)."]}